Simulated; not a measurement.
{"formula": "Li6CoO4", "space_group": "P4_2/nmc", "property": "altermagnetism and spin splitting", "method": {"name": "r²SCAN+U (U = 2.3 eV on Co)", "program": "dft", "known_error": "Its classing of a given order agreed with a second analysis for all 137 antiferromagnets in our tests, so it is as sure as the calculated order and structure."}, "notes": ["The remaining notes are on the crystal's structure and ground state.", "In our tests on oxides, the gap in r²SCAN with a U missed measured ones by 0.5 eV on average, and was about as often too wide as too narrow.", "r²SCAN+U can choose the wrong magnetic order, or give one to a crystal that really has none."], "caution": "The crystal's structure or ground state is in some doubt; see the notes after the results.", "values": {"is_altermagnet": false, "largest_spin_moment_within_a_sphere_μB": 2.47}, "structure": {"origin_choice": 2, "cell": {"a": 6.503, "c": 4.622}, "sites": [["Li", "4d", 0.25, 0.25, 0.2055], ["Li", "8f", 0.5318, 0.4682, 0.25], ["Co", "2a", 0.75, 0.25, 0.75], ["O", "8g", 0.25, 0.0142, 0.4666]], "relaxed_in": "r²SCAN+U (U = 2.3 eV on Co)", "starting_structure": "a calculated one from the Materials Project"}, "ground_state": {"method": "r²SCAN+U", "program": "dft", "energy_above_hull_meV_per_atom": 0, "magnetic_order": "antiferromagnetic"}, "notes_on_the_results": {"notes": ["In the calculated order, spins are opposed in all of the Co–Co pairs at 4.62 Å and in half at 5.15 Å. The real crystal's pattern can be another.", "It isn't an altermagnet, since a translation takes one spin's atoms to the other's, which makes the two spins' bands the same at every k-point. None of the orders that were searched is one.", "The remaining notes are on the crystal's structure and ground state.", "The lowest calculated mixture of competing phases rests on the fitted energy of Co, with which that metal's compounds are usually off by 0.1 eV for each of its atoms, and seldom by over 0.3. Alloys and other metal-rich compounds of Co are left out in r²SCAN+U, and one of them might lower the mixture."]}}